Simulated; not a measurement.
{"formula": "Co3Se8", "space_group": "R-3", "property": "magnetic moments under pressure", "method": {"name": "r²SCAN, from cells of slightly less and more volume with the shape and atoms relaxed, at 0 K", "program": "dft", "known_error": "In our tests of r²SCAN on three strongly magnetic metals, the net moment's fall with pressure was within 12% of the measured one in two of them, but three times too small in YFe₂, and in 29 crystals whose d ln m/d ln V was 1 or more, another meta-GGA found no magnetic order in half, and typically differed by a factor of two in the rest."}, "notes": ["The remaining notes are on the crystal's structure and ground state.", "Without a U, r²SCAN can turn an insulating sulfide or selenide with moments into a metal, as r²SCAN did GaV₄S₈ in our tests, though most such metals had no gap in HSE06 either.", "r²SCAN can give a metal moments that are too large, or that the real one lacks, and can choose the wrong order."], "values": {"log_moment_slope_with_log_volume": 2.99, "hydrostatic_bulk_modulus_GPa": 80.8}, "structure": {"cell": {"a": 8.32, "c": 9.986}, "sites": [["Co", "9d", 0.5, 0, 0.5], ["Se", "6c", 0, 0, 0.123], ["Se", "18f", 0.0088, 0.2601, 0.3715]], "relaxed_in": "r²SCAN", "starting_structure": "a calculated one, made by putting other elements into a structure from the Materials Project or the Crystallography Open Database and relaxing it with the learned potential PET-OMat"}, "ground_state": {"method": "r²SCAN", "program": "dft", "energy_above_hull_meV_per_atom": 11, "magnetic_order": "ferromagnetic"}, "notes_on_the_results": {"notes": ["With 2% less and more volume (steps of 0.02 in ln V), and the shape and atoms relaxed, in the same magnetic order, the pressure changes by +1.70 and −1.54 GPa, which is a bulk modulus of 80.8 GPa. Each 1% of volume changes a by 0.35% and c by 0.31%.", "The integral of the spin density's size, which is 0.20 μB per atom, changes by −5.66% when squeezed and by +6.31% when stretched, so d ln m/d ln V is 2.99. The net moment doesn't change."]}, "run_times": {"this_property": ["r²SCAN relaxation in a fixed cell, 5 runs (11 atoms, 432 k-points, spin-polarised): from 33 s (1 step) to 71 s (4 steps) on 16 vCPUs (Intel Xeon), summing to 4.1 min."]}}